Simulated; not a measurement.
{"formula": "NiGaSn", "space_group": "F-43m", "property": "electron–phonon coupling and superconductivity", "method": {"name": "Harmonic phonons and their coupling to the electrons by linear response in r²SCAN, without spin–orbit coupling, and then the isotropic Eliashberg equations, with an assumed μ* of 0.13, the conventional value (arXiv:cond-mat/9604124), which we take at the phonons' root mean square energy", "program": "dft", "known_error": "In our tests on 39 superconductors it gave 0.3 to 5.5 times the measured transition temperature, and typically 1.3 times, on 20 its λ was typically 1.5 times the value inferred from experiment, and a few metals that hardly superconduct, or don't, got transitions of up to 12 K."}, "notes": ["The mesh of phonons stands for a supercell 13 Å wide. The electrons' smearing of 0.4 eV, with which the phonons were calculated, can hide a weak charge-density wave. For the sums over the Fermi surface, the phonons and their coupling were interpolated onto a much denser mesh.", "A transition temperature of zero means that none was found down to 0.1 K.", "The remaining notes are on the crystal's structure and ground state.", "r²SCAN puts grey tin, the reference for Sn, about 0.1 eV per atom too far below white tin, the metal (against the real difference in Mehl et al., arXiv:2010.07168). So a metal's formation energy can be about 0.1 eV too high for each Sn atom, as our fit to measured intermetallics also finds, with a wide scatter. That changes its energy above the hull only where elemental Sn is a competing phase."], "caution": "Some of these results are doubtful; see the notes after them.", "structure": {"cell": {"a": 5.909}, "sites": [["Ni", "4a", 0, 0, 0], ["Ga", "4c", 0.25, 0.25, 0.25], ["Sn", "4d", 0.75, 0.75, 0.75]], "relaxed_in": "r²SCAN", "starting_structure": "a calculated one from the Open Quantum Materials Database"}, "values": {"electron_phonon_coupling_lambda": 0.34, "lambda_by_the_element_that_moves": {"Ni": 0.09, "Ga": 0.14, "Sn": 0.12}, "three_lowest_branches_share_of_lambda_percent": 42, "most_strongly_coupled_share_of_the_zone_that_gives_half_of_lambda_percent": 35, "superconducting_temperature_K": 0.0, "superconducting_temperature_at_other_mu_star_K": {"0.10": 0.24, "0.16": 0}, "superconducting_temperature_anisotropic_K": 0.0, "sommerfeld_coefficient_with_phonon_enhancement_mJ_per_K2_per_mol_of_formula_units": 3.0, "states_of_both_spins_at_fermi_level_per_eV_per_atom": 0.31, "plasma_energy_eV": 7.4, "root_mean_square_fermi_speed_1e6_m_per_s": 1.07, "coupling_weighted_logarithmic_mean_phonon_energy_meV": 15, "coupling_weighted_root_mean_square_phonon_energy_meV": 17, "lambda_times_mean_square_phonon_energy_meV2": 100, "phonon_energy_below_which_half_of_lambda_lies_meV": 17, "highest_phonon_energy_meV": 28}, "ground_state": {"method": "r²SCAN", "program": "dft", "energy_above_hull_meV_per_atom": 44, "magnetic_order": "none"}, "notes_on_the_results": {"notes": ["With an eighth of the points on the mesh for the Fermi surface, λ comes out 4% lower. The full mesh's density of states is within 3% of the converged one. The phonons' own mesh wasn't refined. The phonons were calculated directly at none of the wavevectors that would double the primitive cell, so an instability there could be missed."]}, "run_times": {"this_property": ["r²SCAN single point (3 atoms, 6×6×6 k-mesh): 4 s on 4 vCPUs (Intel Xeon).", "r²SCAN relaxation, 2 runs (3 atoms, 4 steps): 5 s (9×9×9 k-mesh) and 14 s (16×16×16 k-mesh) on 4 vCPUs (Intel Xeon).", "r²SCAN DFPT electron–phonon coupling with its ground state, Boltzmann resistivity and Eliashberg equations (3 atoms, 9×9×9 k-mesh, 3×3×3 q-mesh, 24×24×24 fine k- and q-mesh): 2.2 min on 16 vCPUs (AMD EPYC).", "Together these used 37 vCPU-minutes."]}}